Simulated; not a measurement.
{"material": "amorphous W₇₀Si₃₀", "nominal_atomic_percent": {"Si": 30, "W": 70}, "how_its_cells_were_made": "The learned potential PET-MAD-S 1.6 cooled 6 melts of about 100 atoms (starting temperature 3000 to 3200 K) at 33 to 35 K/ps, with its pressure corrected to DFT's, to 45% of their starting temperature, and then to 300 K in a few ps. VASP, in r²SCAN at one k-point, without spin, then relaxed each glass's atoms and volume at 0 K. So fast a quench leaves more disorder than a real glass has, and the composition may really crystallise or unmix.", "cell": "Number 3 of 5. One cell's values scatter about the glass's.", "atoms_in_the_cell": {"Si": 30, "W": 70}, "structure": {"method": "A learned potential's quench, relaxed in r²SCAN by VASP.", "cubic_cell_side_angstrom": 11.506, "positions_angstrom": {"Si": [[3.43, 1.92, 4.83], [6.95, 5.02, 10.93], [4.56, 3.86, 1.11], [2.9, 11.13, 8.61], [11.11, 0.95, 5.96], [3.56, 1.91, 9.01], [8.05, 0.13, 4.95], [3.5, 4.45, 9.06], [7.54, 4.94, 3.27], [8.6, 6.2, 6.47], [6.01, 9.19, 3.3], [2.84, 0.31, 2.54], [9.98, 3.76, 4.45], [10.07, 1.04, 3.11], [6.66, 11.3, 7.22], [4.72, 6.91, 3.56], [0.79, 4.83, 3.09], [0.43, 10.07, 11.46], [5.47, 3.03, 10.23], [10.09, 8.67, 8.11], [0.71, 3.57, 8.98], [9.06, 1.59, 0.98], [0.94, 9.0, 5.0], [7.7, 9.01, 6.17], [8.25, 0.62, 8.92], [8.99, 8.77, 3.32], [3.65, 8.2, 10.33], [9.89, 5.02, 10.25], [5.71, 9.75, 10.84], [8.9, 8.9, 10.88]], "W": [[5.19, 10.92, 1.5], [6.05, 6.0, 1.6], [10.54, 8.17, 1.36], [4.09, 5.84, 11.07], [3.78, 7.07, 8.09], [7.38, 8.78, 1.35], [5.05, 4.19, 3.77], [0.86, 1.06, 1.0], [8.43, 6.84, 9.09], [2.39, 4.22, 4.91], [8.63, 4.15, 1.06], [1.88, 5.11, 7.27], [9.91, 10.66, 1.33], [7.63, 9.54, 8.81], [2.94, 5.84, 2.12], [9.82, 6.08, 3.08], [1.75, 1.84, 7.14], [0.42, 10.53, 7.33], [2.62, 7.05, 5.14], [6.92, 4.32, 5.86], [4.2, 3.33, 6.87], [11.27, 3.5, 6.5], [6.18, 7.39, 10.3], [7.94, 2.53, 3.39], [10.07, 8.12, 5.54], [9.23, 10.83, 6.93], [6.02, 4.91, 8.66], [10.57, 1.59, 8.38], [10.86, 2.78, 10.92], [10.53, 10.55, 4.39], [0.02, 5.54, 0.7], [4.71, 5.74, 5.94], [3.21, 9.1, 3.22], [4.63, 8.19, 1.13], [1.9, 3.79, 11.4], [5.75, 0.51, 9.73], [0.82, 2.09, 4.08], [8.67, 6.62, 0.33], [10.79, 3.16, 2.09], [0.83, 7.36, 3.03], [7.77, 11.23, 11.31], [10.74, 5.95, 7.92], [2.59, 2.96, 2.41], [11.04, 7.57, 10.24], [1.28, 0.99, 9.88], [1.71, 6.21, 9.77], [8.73, 2.18, 6.26], [2.89, 9.49, 6.56], [4.7, 11.03, 4.37], [0.87, 10.12, 2.44], [1.59, 9.24, 9.39], [8.8, 4.13, 7.96], [4.95, 9.48, 8.39], [2.9, 10.42, 0.23], [7.49, 11.49, 2.63], [7.24, 7.09, 4.46], [8.09, 2.81, 10.17], [6.49, 2.35, 7.88], [4.36, 0.47, 6.85], [4.99, 1.78, 2.7], [0.97, 7.75, 7.3], [10.33, 10.78, 9.78], [6.07, 1.74, 5.17], [5.06, 8.56, 5.55], [6.45, 7.29, 7.4], [11.49, 5.93, 5.26], [3.66, 1.49, 0.08], [1.88, 11.38, 5.03], [1.86, 7.84, 0.6], [6.56, 2.0, 0.72]]}}, "density": {"method": "The volume that VASP's r²SCAN gave after the learned potential's quench.", "known_error": "Against 31 measured amorphous metals it was 3% high on average, and its root-mean-square error in a change was 9%.", "g_per_cm3": 14.9}, "resistivity": {"method": "Calculated by the Kubo–Greenwood formula, in r²SCAN without spin, by our plane-wave PAW DFT code, at 500 eV on a shifted 3×3×3 mesh. The formula's delta function is broadened to a half-width of 0.1 eV at 1/e of its height. The conductivity is averaged over the axes. The structure is VASP's relaxed one, with no thermal motion, so the temperature enters only by the Fermi function. Spin–orbit coupling, localisation beyond the cell, and a real sample's impurities, voids and surfaces are left out.", "known_error": "It narrowly missed our bar on 93 measured amorphous metals with under 40% of Mn, Fe and Co. It was about 10% low on average, and the root-mean-square error of the logarithm was 26% (32% among films), against 53% for one constant. By a split made afterwards, the 71 that are based on transition metals give 21% against 28%, with 83% of clearly different pairs in the right order, where our bar is 85%. All ten that measure over 300 µΩ cm came out at 0.4 to 0.7 of that. Only one of the 93 held nitrogen, and none was a boride or phosphide of an early transition metal.", "cautions": ["Some of these results are doubtful; see the notes after them."], "at_300_k_microohm_cm": 178.0, "at_other_broadenings_microohm_cm": {"0.05 eV": 179.0, "0.2 eV": 171.0, "0.4 eV": 165.0}, "notes_on_the_results": {"cautions": ["In this cell, the program found no broadening at which the conductivity is level at 300 K.", "Among the checked alloys that were calculated at 100 to 200 µΩ cm, one constant did as well as this method (22%), so a small difference from another such alloy may not be real."]}}, "density_of_states": {"method": "Our sums over the same levels, in r²SCAN without spin, by our plane-wave PAW DFT code, each broadened by exp(−x²/s²) with s = 0.15 eV, and counting both spins.", "known_error": "It wasn't checked against measurements. A measured Sommerfeld coefficient is larger than the bare one, by the electrons' coupling to vibrations and spins.", "at_the_fermi_level_per_ev_and_atom": 0.52}, "run_times": ["r²SCAN ground state and Kubo–Greenwood sums in our DFT code (100 atoms): 183 s on 16 vCPUs (AMD EPYC)."]}